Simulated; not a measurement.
{"series": "O in place of P at the dislocations of AlP", "what_changes": "the dislocation", "about": "These values are gathered from the members' own records, and the series may have further members that aren't given here. A pair of members is compared in the methods that have both. The methods disagree on it if two put it in opposite orders, each by more than any stated margin, and it's otherwise too close to tell if one is within that margin. Signs are counted likewise. A percentage is null where the mean size is within the margin. Agreement between methods doesn't show that they're right.", "quantities": [{"quantity": "the binding energy at the best place found, with the Fermi level at mid-gap unless a note says otherwise, in eV (positive for attraction)", "methods_and_checks": ["Plane-wave PAW DFT, on periodic arrays of dislocations 1 to 4 nm apart. r²SCAN relaxed the structures, and the other methods are single points. This kind of calculation missed its small check against measurements. In Si, r²SCAN binds neutral O 44% and neutral B 90% more strongly than measured, and neutral Au 53% more weakly, though measurements average over sites. A weaker check of sites, mostly against images of nitride alloys, passed with 9 of 10: in eight cases in GaN, AlN and diamond (four from one experiment) r²SCAN puts the solute on the observed side of the core, as its size alone would, and in GaN it picks the dislocation that gathers more Al, but not the one that gathers more Mg. Binding energies in other hosts, and the charge levels, are unchecked."], "members": [{"member": "30° Shockley partial (Al core)", "note": "Its charge is +1 at the core and +1 in the perfect crystal. Its Fermi level is 55% of the way up the gap. In HSE06 the clean cell would itself take up charge at that Fermi level, so the neutral line isn't the true reference there. Its record lists other doubts.", "r²SCAN": 1.16, "HSE06": 1.15, "dielectric-dependent r²SCAN hybrid": 1.18}, {"member": "30° Shockley partial (P core)", "note": "Its charge is −1 at the core and +1 in the perfect crystal. In r²SCAN the clean cell would itself take up charge at that Fermi level, so the neutral line isn't the true reference there. Its record lists other doubts.", "r²SCAN": 1.92, "HSE06": 1.63, "dielectric-dependent r²SCAN hybrid": 1.84}], "agreement": {"margin": 0.03, "all methods": {"on_each_member's_sign": {"agree": 2, "disagree": 0}, "on_each_pair's_order": {"agree": 1, "disagree": 0}}, "HSE06 against r²SCAN": {"on_each_member's_sign": {"agree": 2, "disagree": 0}, "on_each_pair's_order": {"agree": 1, "disagree": 0}, "mean_difference": -0.15, "mean_absolute_difference_as_percent_of_the_mean_size": 9.7, "mean_absolute_difference_in_changes_between_members_as_percent_of_their_mean_size": 36.8}, "dielectric-dependent r²SCAN hybrid against r²SCAN": {"on_each_member's_sign": {"agree": 2, "disagree": 0}, "on_each_pair's_order": {"agree": 1, "disagree": 0}, "mean_difference": -0.03, "mean_absolute_difference_as_percent_of_the_mean_size": 3.2, "mean_absolute_difference_in_changes_between_members_as_percent_of_their_mean_size": 13.2}}}]}